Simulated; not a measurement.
{"formula": "La3ZnO", "space_group": "Cmcm", "property": "plasma frequency and Fermi velocity", "method": {"name": "r²SCAN+rVV10", "program": "The DFT code and BoltzTraP2 26.3.1", "known_error": "In our tests on 28 metals, its plasma frequencies missed the measured ones by 13% in the median and were mostly too high, most of all in the magnets Fe and FeSn, at 1.7 and 2.6 times the measured."}, "notes": ["BoltzTraP2 interpolated the bands from 396 irreducible k-points. The sums over the Fermi surface are at 300 K, without spin–orbit coupling. The plasma frequency is Drude's, unscreened. All electrons are taken to have one mean free path λ, which isn't calculated. Correlations that make electrons heavier are left out."], "structure": {"cell": {"a": 3.852, "b": 12.726, "c": 10.093}, "sites": [["La", "4c", 0, 0.0537, 0.25], ["La", "8f", 0, 0.3721, 0.0505], ["Zn", "4c", 0, 0.7503, 0.25], ["O", "4a", 0, 0, 0]], "relaxed_in": "r²SCAN+rVV10", "starting_structure": "a calculated one from the Alexandria database"}, "values": {"plasma_frequency_eV": 2.88, "rms_fermi_velocity_1e5_m_per_s": 3.45, "resistivity_times_mean_free_path_1e-16_ohm_m2": 21.2, "lowest_plasma_frequency_eV": 2.59, "highest_plasma_frequency_eV": 3.23, "resistivity_times_mean_free_path_along_best_axis_1e-16_ohm_m2": 17.2, "resistivity_times_mean_free_path_along_worst_axis_1e-16_ohm_m2": 25.7}, "ground_state": {"method": "r²SCAN+rVV10", "program": "dft", "energy_above_hull_meV_per_atom": 37, "magnetic_order": "none"}, "notes_on_the_results": {"notes": ["The plasma frequency is 3.23 eV along b, 2.78 along a and 2.59 along c, with a root mean square of 2.88. On their own k-mesh, these sums have 0.66 states per eV and atom at the Fermi level.", "The resistivity times λ is 17.2 × 10⁻¹⁶ Ω m² along b, 22.5 along a and 25.7 along c, with a harmonic mean of 21.2.", "The remaining notes are on the crystal's structure and ground state.", "Another structure of this formula, one from Alexandria in space group Imma, lies 23 meV per atom below the crystal."]}, "run_times": {"this_property": ["r²SCAN+rVV10 single point with band energies, 5 runs (10 atoms, 180 k-points): from 11 s (bands at 168 k-points) to 24 s (bands at 320 k-points) on 16 vCPUs (AMD EPYC), summing to 98 s.", "BoltzTraP2, band interpolation and Boltzmann transport, 3 runs (10 atoms): from 3 s (7 bands, 66 irreducible k-points) to 4 s (8 bands, 396 irreducible k-points) on 4 vCPUs (AMD EPYC), summing to 11 s.", "Together these used 27 vCPU-minutes."]}}